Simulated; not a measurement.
{"material": "amorphous Si₈₅Mg₁₅ oxynitride with 50% N", "nominal_atomic_percent": {"Mg": 6.05, "N": 29.84, "O": 29.84, "Si": 34.27}, "how_its_cells_were_made": "The learned potential PET-MAD-S 1.6 cooled 6 melts of about 100 atoms (starting temperature 3900 to 4100 K) at 86 to 91 K/ps, with its pressure corrected to DFT's, to 45% of their starting temperature, and then to 300 K in a few ps. VASP, in r²SCAN+rVV10 without spin, then relaxed each glass's atoms and volume at 0 K. Springs kept the hot anions from pairing. So fast a quench leaves more disorder than a real glass has, and the composition may really crystallise or unmix.", "cell": "Number 4 of 6. One cell's values scatter about the glass's.", "atoms_in_the_cell": {"Mg": 6, "N": 30, "O": 31, "Si": 35}, "structure": {"method": "A learned potential's quench, last relaxed in r²SCAN+rVV10 by our DFT code.", "cubic_cell_side_angstrom": 10.78, "positions_angstrom": {"Mg": [[4.41, 3.63, 4.27], [10.62, 4.04, 1.18], [7.01, 5.03, 5.15], [5.17, 7.88, 9.79], [4.7, 9.13, 6.79], [6.91, 8.09, 3.76]], "N": [[6.14, 5.93, 9.74], [1.84, 7.69, 7.41], [6.04, 10.02, 2.92], [7.21, 0.78, 4.54], [10.64, 5.03, 4.29], [10.59, 2.61, 2.69], [1.83, 8.43, 1.56], [1.85, 5.38, 6.31], [4.56, 2.16, 2.89], [2.0, 1.21, 3.72], [4.52, 8.81, 0.61], [8.94, 6.24, 10.45], [0.43, 6.01, 1.37], [8.4, 2.07, 6.98], [10.57, 7.74, 3.29], [8.37, 2.19, 9.86], [4.09, 6.08, 8.0], [8.12, 6.21, 3.76], [10.33, 6.14, 7.64], [2.31, 6.31, 3.62], [7.35, 1.6, 1.87], [0.12, 9.26, 7.74], [8.34, 10.43, 8.62], [5.83, 3.9, 8.43], [8.32, 3.45, 4.58], [3.11, 10.15, 7.61], [6.13, 3.25, 0.48], [10.1, 8.82, 0.91], [1.97, 9.27, 9.98], [10.71, 2.39, 5.33]], "O": [[3.77, 7.46, 5.66], [8.49, 4.09, 1.43], [1.21, 0.55, 1.04], [9.98, 7.53, 5.63], [4.4, 0.36, 4.87], [6.0, 2.84, 5.93], [6.27, 1.23, 8.14], [3.5, 10.29, 2.56], [7.18, 8.3, 10.38], [5.97, 8.84, 8.27], [4.7, 7.85, 3.2], [10.57, 1.06, 7.8], [10.72, 0.04, 9.99], [3.21, 6.91, 10.31], [3.91, 4.43, 10.29], [6.35, 4.12, 2.92], [6.95, 6.32, 1.48], [2.13, 1.35, 9.21], [2.05, 1.56, 6.45], [2.33, 3.61, 4.55], [1.72, 5.03, 8.96], [6.63, 5.99, 6.76], [4.82, 5.49, 4.47], [6.1, 9.13, 5.41], [0.45, 2.83, 10.63], [10.67, 10.56, 3.0], [0.01, 3.58, 7.67], [4.0, 2.15, 7.63], [0.11, 7.41, 9.73], [8.5, 7.82, 8.27], [8.41, 9.59, 2.95]], "Si": [[0.67, 1.16, 2.62], [0.82, 9.59, 0.44], [7.6, 5.12, 2.43], [9.94, 3.34, 4.11], [0.13, 7.69, 6.97], [5.52, 4.25, 10.08], [0.77, 4.98, 7.64], [9.57, 6.79, 8.96], [7.48, 8.96, 8.83], [0.93, 1.41, 10.28], [4.69, 9.25, 2.18], [7.58, 2.22, 5.45], [10.32, 7.08, 0.44], [3.15, 5.57, 9.42], [3.91, 6.77, 4.14], [7.8, 2.66, 0.52], [3.63, 0.85, 3.43], [5.92, 2.68, 2.1], [9.77, 6.57, 4.28], [7.45, 0.24, 2.88], [1.54, 5.1, 4.65], [5.53, 2.53, 7.53], [2.95, 6.6, 6.82], [7.86, 1.36, 8.53], [1.86, 9.2, 8.24], [2.84, 1.02, 7.76], [9.96, 9.16, 2.6], [5.87, 10.49, 4.61], [10.04, 10.48, 8.48], [1.19, 7.09, 2.45], [10.09, 2.33, 6.92], [7.34, 6.67, 10.72], [5.79, 5.57, 8.0], [1.58, 2.15, 5.06], [2.94, 8.35, 0.29]]}}, "density": {"method": "The volume that VASP's r²SCAN+rVV10 gave after the learned potential's quench.", "known_error": "It was 4% from the measured density (root mean square) in 45 oxide glasses and dense films.", "g_per_cm3": 2.71}, "thermal_conductivity": {"method": "Calculated by the harmonic theory of Allen and Feldman, in r²SCAN+rVV10 without spin, by our plane-wave PAW DFT code. That relaxed the cell's atoms again at its volume, to 0.003 eV/Å, and found its force constants by perturbation theory, at 500 eV and Γ. They were interpolated to 4×4×4 wavevectors, with the long-ranged forces of the Born charges. A mode's diffusivity sums its couplings to the others by the heat flux, and we gave that sum's delta function a Gaussian's standard deviation of 1.6 meV, which is four spacings of the lower half of the modes. The modes have Bose–Einstein statistics, and the structure is frozen at every temperature. Anharmonicity, the long free paths of sound waves, any electrons' heat and a film's interfaces are left out.", "known_error": "It usually reads low, and it failed its check on films. For about 55 bulk oxide glasses at room temperature, it gave a median 0.8 of the measured value, and 0.65 to 1.1 for eight in ten. About a quarter of those were measured as diffusivities, which we multiplied by our own heat capacities. For 19 oxide and nitride films the median was 0.8 too, but that range was 0.5 to 1.6, and it predicted the changes between one laboratory's films no better than assuming none. In–Zn and In–Ga–Zn oxides read 0.45 to 0.75, and no oxide of Hf or Zr could be checked. Other temperatures are nearly unchecked, and the cold values can be much lower still, as Si₃N₄'s was at 100 K.", "at_300_k_w_per_m_k": 1.13, "along_x_y_and_z_at_300_k_w_per_m_k": [1.11, 1.18, 1.11], "by_temperature_w_per_m_k": {"100 K": 0.463, "150 K": 0.712, "200 K": 0.896, "250 K": 1.03, "300 K": 1.13, "400 K": 1.27, "500 K": 1.36, "600 K": 1.41}}, "dielectric_response": {"method": "Perturbation theory in r²SCAN+rVV10 by our DFT code, on a shifted 2×2×2 mesh, with the ions' part from the harmonic modes at Γ. One soft mode can dominate that part in a cell.", "known_error": "These weren't themselves checked against measurements. In 356 oxide cells both constants were a median 2% above those of a method in VASP, whose static constant erred by about 25% against measured oxides. That one was 1.6 to 1.8 times too high for five of nine films with much La or Zr, and only 0.4 to 0.6 of the four highest measured constants, those of Nb₂O₅, SrTa₂O₆, LaLuO₃ and a bismuth borate.", "electronic_dielectric_constant": 3.08, "static_dielectric_constant": 6.84, "mean_born_charges_e": {"Mg": 2.12, "N": -2.2, "O": -1.87, "Si": 3.18}}, "run_times": ["r²SCAN+rVV10 relaxation, perturbation theory with a field and Allen–Feldman sums in our DFT code (102 atoms): 306 s on 16 vCPUs (AMD EPYC)."]}